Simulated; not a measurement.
{"formula": "In2Sn2S5", "space_group": "C2/m", "property": "phonon spectrum", "method": {"name": "harmonic phonons by finite displacements in r²SCAN+rVV10", "program": "Our DFT code for the forces and phonopy 4.13 for the interpolation, with our own scripts for the force constants and sums", "known_error": "In our tests of r²SCAN, 11 of 136 crystals with a measured structure had an imaginary mode, and in 7 crystals whose lowest mode was at 20i to 73i cm⁻¹, VASP's lay within 9 cm⁻¹ of it."}, "notes": ["The force constants are from frozen waves at 6 distinct wavevectors, on a superlattice that is at least 7 Å across.", "The LO–TO splitting is from Born charges and ε∞ found by perturbation theory in our DFT code with r²SCAN.", "The zone's boundary is listed only where a wave doubles the cell.", "The dispersion's lines are in the reciprocal axes of the conventional cell, and run from Γ up to the wave that doubles the primitive cell. A point with * is interpolated, which is least sure for the lowest branches, and can make a real mode imaginary. At ζ = 0 the longitudinal modes have their shift for that direction. On a superlattice under 10 Å across, a low mode with * can be off by half or more, as one was in our test of HfVGe.", "A negative frequency is an imaginary one.", "Wavevectors q are in the reciprocal axes of the conventional cell.", "The values leave out spin–orbit coupling."], "caution": "Some of these results are doubtful; see the notes after them.", "values": {"has_imaginary_modes": true, "most_imaginary_frequency_cm-1": -47, "most_imaginary_at": "q = (1, 0, 1/2)", "highest_frequency_cm-1": 385, "optical_frequencies_at_gamma_cm-1": [-36, -8, 39, 48, 56, 80, 80, 86, 115, 118, 128, 145, 152, 171, 191, 232, 236, 239, 259, 261, 279, 288, 343, 377], "frequencies_at_zone_boundary_cm-1": {"q = (1, 0, 1/2)": [-47, -15, 10, 29, 34, 47, 55, 62, 70, 78, 103, 108, 114, 119, 156, 171, 189, 214, 226, 232, 251, 261, 263, 285, 293, 363, 363], "q = (1, 0, 0)": [-44, -11, 24, 29, 50, 53, 55, 63, 68, 79, 101, 104, 114, 135, 140, 171, 191, 220, 232, 235, 246, 253, 261, 287, 293, 346, 385], "q = (0, 0, 1/2)": [-34, -10, 9, 26, 27, 58, 59, 67, 76, 80, 87, 98, 118, 132, 133, 157, 172, 197, 227, 232, 258, 260, 260, 280, 286, 376, 378], "q = (1/2, 1/2, 0)": [-12, 42, 47, 55, 55, 65, 68, 76, 92, 95, 99, 119, 138, 138, 144, 148, 208, 209, 227, 230, 237, 259, 268, 302, 302, 356, 358], "q = (1/2, 1/2, 1/2)": [-6, 43, 46, 53, 55, 60, 66, 67, 91, 94, 108, 120, 132, 140, 148, 150, 208, 209, 225, 229, 238, 264, 264, 302, 302, 355, 358]}, "dispersion_cm-1": {"(ζ, 0, 0)": {"ζ = 0": [-31, -8, 0, 0, 0, 48, 52, 56, 79, 80, 86, 115, 117, 128, 145, 171, 191, 210, 232, 236, 239, 261, 261, 288, 291, 344, 377], "ζ = 1/2*": [-36, -9, 21, 26, 28, 43, 54, 55, 79, 93, 95, 95, 113, 135, 143, 172, 192, 214, 229, 232, 246, 258, 261, 287, 293, 345, 381], "ζ = 1": [-44, -11, 24, 29, 50, 53, 55, 63, 68, 79, 101, 104, 114, 135, 140, 171, 191, 220, 232, 235, 246, 253, 261, 287, 293, 346, 385]}, "(0, ζ, 0)": {"ζ = 0": [-36, -8, 0, 0, 0, 39, 48, 56, 80, 86, 115, 117, 128, 136, 145, 152, 191, 195, 236, 239, 259, 261, 279, 281, 288, 343, 377], "ζ = 1/2*": [18, 41, 50, 55, 57, 64, 68, 79, 83, 106, 111, 112, 136, 139, 140, 146, 190, 223, 228, 230, 235, 261, 267, 302, 302, 355, 359], "ζ = 1": [-44, -11, 24, 29, 50, 53, 55, 63, 68, 79, 101, 104, 114, 135, 140, 171, 191, 220, 232, 235, 246, 253, 261, 287, 293, 346, 385]}, "(0, 0, ζ)": {"ζ = 0": [-36, -8, 0, 0, 0, 40, 48, 56, 79, 80, 86, 117, 118, 128, 145, 152, 171, 191, 232, 236, 255, 259, 261, 280, 288, 374, 377], "ζ = 1/4*": [-34, -8, 5, 12, 35, 42, 55, 57, 77, 80, 86, 111, 118, 129, 139, 155, 172, 194, 231, 232, 258, 259, 261, 280, 287, 375, 378], "ζ = 1/2": [-34, -10, 9, 26, 27, 58, 59, 67, 76, 80, 87, 98, 118, 132, 133, 157, 172, 197, 227, 232, 258, 260, 260, 280, 286, 376, 378]}}, "density_of_states": {"bin_width_cm-1": 20, "percent_of_modes": [2, 5, 12, 8, 7, 8, 8, 4, 3, 4, 4, 8, 5, 6, 6, 1, 0, 4, 3, 0], "percent_imaginary": 3.2}, "mean_frequency_cm-1": null, "zero_point_energy_meV_per_atom": null, "vibrational_entropy_J_per_K_mol_atoms": null, "isochoric_heat_capacity_J_per_K_mol_atoms": null}, "structure": {"cell": {"a": 13.94, "b": 3.985, "c": 10.263, "beta": 118.98}, "sites": [["In", "4i", 0.2236, 0, 0.6184], ["Sn", "4i", 0.4136, 0, 0.0979], ["S", "2a", 0, 0, 0], ["S", "4i", 0.2239, 0, 0.8496], ["S", "4i", 0.3749, 0, 0.5474]], "relaxed_in": "r²SCAN+rVV10", "starting_structure": "a calculated one from the Alexandria database"}, "ground_state": {"method": "r²SCAN+rVV10", "program": "our DFT code", "energy_above_hull_meV_per_atom": 149, "magnetic_order": "none"}, "notes_on_the_results": {"notes": ["There are imaginary modes at 6 of the 6 wavevectors that were calculated. The lowest calculated mode is 47i cm⁻¹ at q = (1, 0, 1/2). It has 80% of its kinetic energy on S and 10% on Sn. S moves furthest. So the crystal would distort at 0 K, unless zero-point motion prevents it. Heat can make such a structure stable, which harmonic phonons can't show.", "The optical frequencies at Γ are without the shift of the longitudinal modes, which takes none above the highest.", "The sums over the modes don't count as values, since they need every mode to be real. With every imaginary mode, which is 3.2% of all, taken as a real one of the same size, the sums over the zone give a mean frequency of 158 cm⁻¹, a zero-point energy of 29.5 meV per atom, and at 298 K an entropy of 39.5 and a heat capacity of 23.4 J/(K·mol of atoms). The lowest gap in the spectrum runs from 303 to 343 cm⁻¹.", "The remaining notes are on the crystal's structure and ground state.", "In r²SCAN+rVV10, a gap as narrow as this crystal's is often half the real one, or less."]}, "run_times": {"this_property": ["Our DFT code, r²SCAN+rVV10 single point, 86 runs: from 18 s to 81 s (both of those: 18 atoms, 128 k-points) on 16 vCPUs, summing to 61 min.", "Our DFT code, r²SCAN DFPT permittivity and Born charges with their ground state (9 atoms, 144 k-points, 432-point k-mesh for the density and further k-points of its own for the field's response): 2.3 min on 16 vCPUs (Intel Xeon).", "phonopy, phonon spectrum and thermal properties from given force constants (9 atoms): 3 s on 4 vCPUs (AMD EPYC).", "phonopy, phonon density of states from given force constants (9 atoms): 2 s on 4 vCPUs (AMD EPYC).", "phonopy, phonon dispersion from given force constants (9 atoms): 1 s on 4 vCPUs (AMD EPYC).", "Together these used 17 vCPU-hours."]}}